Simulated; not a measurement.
{"formula": "TiIrZn", "space_group": "Cmcm", "property": "plasma frequency and Fermi velocity", "method": {"name": "r²SCAN", "program": "The DFT code and BoltzTraP2 26.3.1", "known_error": "In our tests on 28 metals, its plasma frequencies missed the measured ones by 13% in the median and were mostly too high, most of all in the magnets Fe and FeSn, at 1.7 and 2.6 times the measured."}, "notes": ["BoltzTraP2 interpolated the bands from 372 irreducible k-points. The sums over the Fermi surface are at 300 K, without spin–orbit coupling. The plasma frequency is Drude's, unscreened. All electrons are taken to have one mean free path λ, which isn't calculated. Correlations that make electrons heavier are left out."], "structure": {"cell": {"a": 4.174, "b": 8.669, "c": 5.001}, "sites": [["Ti", "4c", 0, 0.2841, 0.25], ["Ir", "4c", 0, 0.6058, 0.25], ["Zn", "4a", 0, 0, 0]], "relaxed_in": "r²SCAN", "starting_structure": "a calculated one from the Alexandria database"}, "values": {"plasma_frequency_eV": 4.83, "rms_fermi_velocity_1e5_m_per_s": 6.06, "resistivity_times_mean_free_path_1e-16_ohm_m2": 13.6, "lowest_plasma_frequency_eV": 3.12, "highest_plasma_frequency_eV": 6.09, "resistivity_times_mean_free_path_along_best_axis_1e-16_ohm_m2": 9.54, "resistivity_times_mean_free_path_along_worst_axis_1e-16_ohm_m2": 28.2}, "ground_state": {"method": "r²SCAN", "program": "dft", "energy_above_hull_meV_per_atom": 14, "magnetic_order": "none"}, "notes_on_the_results": {"notes": ["The plasma frequency is 6.09 eV along a, 4.82 along c and 3.12 along b, with a root mean square of 4.83. On their own k-mesh, these sums have 0.37 states per eV and atom at the Fermi level.", "The resistivity times λ is 9.54 × 10⁻¹⁶ Ω m² along a, 12.3 along c and 28.2 along b, with a harmonic mean of 13.6.", "The remaining notes are on the crystal's structure and ground state.", "The crystal lies 14 meV per atom above another structure of this formula, one from OQMD in space group P-3m1."]}, "run_times": {"this_property": ["r²SCAN single point with band energies, 2 runs (6 atoms, 480 k-points): 15 s (bands at 156 k-points) and 21 s (bands at 320 k-points) on 4 vCPUs (Intel Xeon).", "r²SCAN single point with band energies (6 atoms, 480 k-points, bands at 372 k-points): 8 s on 16 vCPUs (Intel Xeon).", "BoltzTraP2, band interpolation and Boltzmann transport, 2 runs (6 atoms, 5 bands): 5 s (156 irreducible k-points) and 5 s (372 irreducible k-points) on 4 vCPUs (AMD EPYC).", "Together these used 5.2 vCPU-minutes."]}}